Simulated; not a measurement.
{"formula": "Sr3Pd2Pt2Ga4", "space_group": "P-3m1", "property": "electric field gradients and quadrupole couplings", "method": {"name": "r²SCAN", "program": "our DFT code", "known_error": "These runs use's own PAW data, which differ from the ground state's."}, "notes": ["The gradients are for atoms at rest. Vzz is the tensor's principal value of largest size. A coupling is the size of eQVzz/h, for the isotope's tabulated quadrupole moment Q (Stone, IAEA, INDC(NDS)-0833, 2021). A site's number counts its element's sites in the structure's order.", "Spin–orbit coupling is left out, which can move the gradients at and beside Pt. In our tests it moved some heavy elements' by next to nothing, and Bi's in Bi₂Se₃ by over half.", "We haven't compared a gradient at Pt with measurement, so the known error doesn't cover it."], "structure": {"cell": {"a": 4.313, "c": 16.024}, "sites": [["Sr", "1a", 0, 0, 0], ["Sr", "2c", 0, 0, 0.2804], ["Pd", "2d", "1/3", "2/3", 0.4137], ["Pt", "2d", "1/3", "2/3", 0.8609], ["Ga", "2d", "1/3", "2/3", 0.1413], ["Ga", "2d", "1/3", "2/3", 0.5693]], "relaxed_in": "r²SCAN", "starting_structure": "a calculated one from the Alexandria database"}, "values": {"sites": {"Sr1": {"Vzz_1e21_V_per_m2": -5.5, "asymmetry": 0.0, "isotope": "87Sr", "quadrupole_coupling_size_MHz": 40.6, "highest_NQR_line_MHz": 6.77}, "Sr2": {"Vzz_1e21_V_per_m2": -4.02, "asymmetry": 0.0, "isotope": "87Sr", "quadrupole_coupling_size_MHz": 29.6, "highest_NQR_line_MHz": 4.94}, "Pd": {"Vzz_1e21_V_per_m2": 3.82, "asymmetry": 0.0, "isotope": "105Pd", "quadrupole_coupling_size_MHz": 60.9, "highest_NQR_line_MHz": 18.3}, "Pt": {"Vzz_1e21_V_per_m2": 21.8, "asymmetry": 0.0, "Vzz_axis": "along c"}, "Ga1": {"Vzz_1e21_V_per_m2": 12.6, "asymmetry": 0.0, "isotope": "69Ga", "quadrupole_coupling_size_MHz": 52.2, "highest_NQR_line_MHz": 26.1}, "Ga2": {"Vzz_1e21_V_per_m2": 3.16, "asymmetry": 0.0, "isotope": "69Ga", "quadrupole_coupling_size_MHz": 13.1, "highest_NQR_line_MHz": 6.53}}}, "ground_state": {"method": "r²SCAN", "program": "our DFT code", "energy_above_hull_meV_per_atom": 118, "magnetic_order": "none"}, "notes_on_the_results": {"notes": ["By Löwdin's projections in our DFT code, Pt's d orbitals hold 9.08 electrons, and dxy + dx²−y² − (dxz + dyz)/2 − dz² is −0.12, with z along the axis of Vzz. These counts move charge from anions to cations, so they compare only between sites with like neighbours, and to about 0.03 electron. A positive imbalance makes Vzz more positive, but uneven p orbitals, which aren't counted, often outweigh it.", "The gradient at Pd and Pt is what is left of large parts that cancel. In our repeats of gradients over 0.3 × 10²¹ V/m² that passed our other checks, our DFT code's and VASP's sizes differed by over a quarter at 3 of 36 sites of Pd.", "At Sr1, Sr2, Pd, Ga1 and Ga2, a coarser mesh of k-points may change the gradient by up to a quarter, or by 0.04 × 10²¹ V/m² where it is small."]}, "run_times": {"this_property": ["Our DFT code, r²SCAN single point with electric field gradients (11 atoms, 900 k-points): 29 s on 4 vCPUs (AMD EPYC).", "Our DFT code, r²SCAN single point with electric field gradients on a coarser k-mesh as a check (11 atoms, 441 k-points): 26 s on 4 vCPUs (Intel Xeon).", "Our DFT code, r²SCAN single point (11 atoms, 441 k-points): 43 s on 4 vCPUs (AMD EPYC).", "Together these used 6.5 vCPU-minutes."]}}